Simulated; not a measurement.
{"formula": "SrPd7Sn2P2", "space_group": "C2/m", "property": "electric field gradients and quadrupole couplings", "method": {"name": "r²SCAN", "program": "dft", "known_error": "In our tests on 74 crystals, 83 quadrupole couplings of various elements lay typically 10% from the measured ones, and within 25% four times in five, though small ones can be far off."}, "notes": ["The gradients are for atoms at rest. Vzz is the tensor's principal value of largest size. A coupling is the size of eQVzz/h, for the isotope's tabulated quadrupole moment Q (Stone, IAEA, INDC(NDS)-0833, 2021). A site's number counts its element's sites in the structure's order.", "Spin–orbit coupling is left out, which can move the gradients at and beside Sn. In our tests it moved some heavy elements' by next to nothing, and Bi's in Bi₂Se₃ by over half."], "caution": "Some of these results are doubtful; see the notes after them.", "values": {"sites": {"Sr": {"Vzz_1e21_V_per_m2": 5.71, "asymmetry": 0.8, "Vzz_axis": "at 90° to its shortest bond (to Pd)", "isotope": "87Sr", "quadrupole_coupling_size_MHz": 42.1, "highest_NQR_line_MHz": 6.64}, "Pd1": {"Vzz_1e21_V_per_m2": null}, "Pd2": {"Vzz_1e21_V_per_m2": null}, "Pd3": {"Vzz_1e21_V_per_m2": null}, "Sn": {"Vzz_1e21_V_per_m2": -15.2, "asymmetry": 0.02}, "P": {"Vzz_1e21_V_per_m2": -1.28, "asymmetry": 0.05}}}, "structure": {"cell": {"a": 6.303, "b": 6.15, "c": 11.728, "beta": 92.61}, "sites": [["Sr", "2a", 0, 0, 0], ["Pd", "2b", 0, 0.5, 0], ["Pd", "4i", 0.3617, 0, 0.595], ["Pd", "8j", 0.1079, 0.2428, 0.7467], ["Sn", "4i", 0.1598, 0, 0.3951], ["P", "4i", 0.3689, 0, 0.8164]], "relaxed_in": "r²SCAN", "starting_structure": "a calculated one from the Alexandria database"}, "ground_state": {"method": "r²SCAN", "program": "dft", "energy_above_hull_meV_per_atom": 111, "magnetic_order": "none"}, "notes_on_the_results": {"notes": ["In 10²¹ V/m², Vzz comes out as −17.1 (asymmetry 0.12) at Pd1, −0.97 (asymmetry 0.04) at Pd2 and −5.8 (asymmetry 0.53) at Pd3. That isn't given as a value, since it's what is left of large parts that cancel, on which our codes have disagreed.", "At Sn and P, a coarser mesh of k-points may change the gradient by up to a quarter, or by 0.04 × 10²¹ V/m² where it is small.", "Where the asymmetry is near 1, Vzz's sign and axis say little.", "The remaining notes are on the crystal's structure and ground state.", "Started from a learned potential's guess instead, DFT relaxes the crystal into another form, with space group C2/m and 18.70 Å³ per atom, which is 5 meV per atom lower."]}, "run_times": {"this_property": ["r²SCAN single point with electric field gradients, 2 runs (12 atoms): 7 s (384 k-points) and 46 s (864 k-points) on 16 vCPUs."]}}